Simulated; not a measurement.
{"formula": "Ta5Cu", "space_group": "C2/m", "property": "orbital make-up of the electronic states", "method": {"name": "r²SCAN, with Löwdin's projections of the states", "program": "our DFT code", "known_error": "In our tests on 61 crystals, our DFT code and VASP agreed within 0.05 eV on a centre and 1 point on a share nine times in ten, but another choice of orbitals often changes a share by 10 to 60% of itself, and typically moves a centre by 0.1 eV, or by 0.3 for an early metal's d and 0.7 for a metal's p."}, "notes": ["Our DFT code projects the states on free atoms' orbitals, made orthogonal by Löwdin's method, and our own script averages over energy, so counts and shares are approximate.", "A shell's centre is the mean energy of the middle 80% of its filled states, over all its element's atoms, and its marks are the means around their 10% and 90% points. Its count includes its share of the bonds, so a formally empty shell has one too.", "Energies are from the Fermi level, and states are counted down to −12 eV, or −17 for Ta 5d. A shell may have gaps between its marks, so its centre is a mean and needn't be a level. Weight in a distant band can pull a mark far out, and the centre too.", "Densities of states are of both spins, and are converged to about 5%, except beside narrow peaks and in dips. Those at the Fermi level are averaged over about 0.1 eV, so beside a steep edge they take in its tail.", "The rest of the states lies in shells that aren't named, such as most elements' outer s, or in no orbital, as between the atoms. Most metals' empty p shells aren't projected on, so their neighbours' counts and shares take in part of that weight.", "These states are calculated without spin–orbit coupling, which would split Ta 5d."], "values": {"filled_shells": {"Ta 5d": {"electrons_per_atom": 4.1, "centre_eV": -2.02, "lower_mark_eV": -4.3, "upper_mark_eV": -0.4}, "Cu 3d": {"electrons_per_atom": 9.6, "centre_eV": -3.45, "lower_mark_eV": -4.2, "upper_mark_eV": -2.2}}, "states_at_the_fermi_level_per_eV_per_atom": 0.79, "mean_states_per_eV_per_atom_in_ranges_from_the_fermi_level": {"−1.5 to 0 eV": 1.13, "−0.3 to 0 eV": 0.93, "0 to 0.3 eV": 0.71, "0 to 1.5 eV": 0.72}, "shares_at_the_fermi_level_percent": {"Ta 5d": 78, "Cu 3d": 4, "the rest": 18}, "states_at_the_fermi_level_per_eV_per_atom_of_its_element": {"Ta 5d": 0.74, "Cu 3d": 0.17}}, "structure": {"cell": {"a": 10.248, "b": 3.403, "c": 6.19, "beta": 108.04}, "sites": [["Ta", "2a", 0, 0, 0], ["Ta", "4i", 0.3361, 0, 0.1721], ["Ta", "4i", 0.3386, 0, 0.6666], ["Cu", "2c", 0, 0, 0.5]], "relaxed_in": "r²SCAN", "starting_structure": "a calculated one from the Alexandria database"}, "ground_state": {"method": "r²SCAN", "program": "our DFT code", "energy_above_hull_meV_per_atom": 79, "magnetic_order": "none"}, "notes_on_the_results": {"notes": ["Within 1.5 eV of the Fermi level the density of states, per eV and atom and averaged over about 0.1 eV, is highest (1.42) at −1.00 eV. It stays above half of that from −2.03 to +0.13 eV, which reaches beyond those 1.5 eV. Within 1.5 eV of the Fermi level it is lowest (0.60) at +0.80 eV."]}, "run_times": {"this_property": ["Our DFT code, r²SCAN single point with density of states (6 atoms, 726 k-points, 4,400-point k-mesh for the density of states): 33 s on 16 vCPUs (AMD EPYC)."]}}